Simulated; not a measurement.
{"formula": "ZnIn6Sn2", "space_group": "C2/m", "property": "plasma frequency and Fermi velocity", "method": {"name": "r²SCAN", "program": "The DFT code and BoltzTraP2 26.3.1", "known_error": "In our tests on 28 metals, its plasma frequencies missed the measured ones by 13% in the median and were mostly too high, most of all in the magnets Fe and FeSn, at 1.7 and 2.6 times the measured."}, "notes": ["BoltzTraP2 interpolated the bands from 15594 irreducible k-points. The sums over the Fermi surface are at 300 K, without spin–orbit coupling. The plasma frequency is Drude's, unscreened. All electrons are taken to have one mean free path λ, which isn't calculated. Correlations that make electrons heavier are left out.", "The remaining notes are on the crystal's structure and ground state.", "r²SCAN puts grey tin, the reference for Sn, about 0.1 eV per atom too far below white tin, the metal (against the real difference in Mehl et al., arXiv:2010.07168). So a metal's formation energy can be about 0.1 eV too high for each Sn atom, as our fit to measured intermetallics also finds, with a wide scatter. That changes its energy above the hull only where elemental Sn is a competing phase."], "structure": {"cell": {"a": 16.792, "b": 3.312, "c": 8.343, "beta": 98.93}, "sites": [["Zn", "2a", 0, 0, 0], ["In", "4i", 0.0927, 0, 0.6236], ["In", "4i", 0.2317, 0, 0.3293], ["In", "4i", 0.3381, 0, 0.0345], ["Sn", "4i", 0.4371, 0, 0.7298]], "relaxed_in": "r²SCAN", "starting_structure": "a calculated one from the Alexandria database"}, "values": {"plasma_frequency_eV": 7.35, "rms_fermi_velocity_1e5_m_per_s": 11.1, "resistivity_times_mean_free_path_1e-16_ohm_m2": 10.7, "lowest_plasma_frequency_eV": 6.62, "highest_plasma_frequency_eV": 8.13, "resistivity_times_mean_free_path_along_best_axis_1e-16_ohm_m2": 9.12, "resistivity_times_mean_free_path_along_worst_axis_1e-16_ohm_m2": 12.5}, "ground_state": {"method": "r²SCAN", "program": "dft", "energy_above_hull_meV_per_atom": 87, "magnetic_order": "none"}, "notes_on_the_results": {"notes": ["The plasma frequency is 8.13 eV along b, 7.22 at 9° from [10−1] and 6.62 at 28° from [101], with a root mean square of 7.35. On their own k-mesh, these sums have 0.43 states per eV and atom at the Fermi level.", "The resistivity times λ is 9.12 × 10⁻¹⁶ Ω m² along b, 10.9 at 3° from [10−1] and 12.5 at 28° from the normal to the ab plane, with a harmonic mean of 10.7."]}, "run_times": {"this_property": ["r²SCAN single point with band energies, 20 runs (9 atoms, 192 k-points): from 9 s (bands at 104 k-points) to 54 s (bands at 1,950 k-points) on 16 vCPUs (AMD EPYC), summing to 12 min.", "BoltzTraP2, band interpolation and Boltzmann transport, 4 runs (9 atoms): from 16 s (8 bands, 104 irreducible k-points) to 34 s (10 bands, 1,968 irreducible k-points) on 4 vCPUs (AMD EPYC), summing to 92 s.", "BoltzTraP2, band interpolation and Boltzmann transport, 2 runs (9 atoms, 10 bands): 91 s (5,572 irreducible k-points) and 13 min (15,594 irreducible k-points) on 32 vCPUs (AMD EPYC).", "Together these used 11 vCPU-hours."]}}